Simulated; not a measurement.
{"formula": "Y3Ga5O12", "space_group": "Ia-3d", "property": "vacancy", "of": {"defect": "O vacancy", "charge": 0}, "method": {"name": "r²SCAN supercell, relaxed in a fixed cell", "program": "dft", "known_error": "In 25 pure metals the vacancy's energy was 0.3 eV from the measured one on average and up to 1.1 eV off, and O's in twelve oxides 0.8 eV and up to 1.9; no alloy or metallic compound was checked, and of magnetic compounds only two oxides, whose O vacancies were 0.3 and 0.9 eV too high."}, "notes": ["It is in a supercell of 80 atoms that repeats every 10.6 Å.", "In the compound the chemical potential of O is at most its element's, and wherever it is lower, the vacancy costs less by as much.", "Only the neutral defect was calculated, though in a crystal with a gap a charged one may cost less.", "The remaining notes are on the crystal's structure and ground state.", "The gap in r²SCAN is typically 20 to 30% too narrow, by our tests."], "values": {"formation_energy_with_its_atom_put_in_its_element_eV": 5.02, "the_same_with_no_atom_moved_eV": 5.62, "element_as": "O₂ molecules", "change_of_net_moment_muB": 0.0}, "structure": {"cell": {"a": 12.282}, "sites": [["Y", "24c", 0.125, 0, 0.25], ["Ga", "16a", 0, 0, 0], ["Ga", "24d", 0.375, 0, 0.25], ["O", "96h", 0.0276, 0.0552, 0.6499]], "relaxed_in": "r²SCAN", "starting_structure": "a measured one from the Crystallography Open Database"}, "ground_state": {"method": "r²SCAN", "program": "dft", "energy_above_hull_meV_per_atom": 0, "magnetic_order": "none"}, "notes_on_the_results": {"notes": ["Relaxing moves the nearest atoms: 2 Ga by up to 0.33 Å inwards.", "The crystal's gap in r²SCAN is 4.27 eV, and the vacancy leaves 2.0 electrons in it, about 1.9 eV above the valence band.", "A learned potential (PET-OMat) gave DFT its first guess, and found no other low minimum by pushing the atoms around this vacancy. From the undistorted crystal, DFT reached the same energy."]}, "run_times": {"this_property": ["The learned potential PET-OMat, relaxations of a supercell with a vacancy (79 atoms, 1 defect position): 58 s on 16 vCPUs (Intel Xeon).", "r²SCAN relaxation in a fixed cell, 3 runs (2×2×2 k-mesh): from 30 s (80 atoms, 5 steps) to 49 s (79 atoms, 6 steps) on 16 vCPUs (AMD EPYC), summing to 2.0 min.", "r²SCAN single point, 7 runs: from 10 s (80 atoms, 3×3×3 k-mesh) to 58 s (79 atoms, 3×3×3 k-mesh) on 16 vCPUs (AMD EPYC), summing to 3.8 min.", "r²SCAN single point (80 atoms, 2×2×2 k-mesh): 72 s on 4 vCPUs (AMD EPYC 7R13).", "Together these used 1.9 vCPU-hours.", "Its runs, timed or not, include those on the perfect crystal, but not any shared ones behind its element's energy."]}}